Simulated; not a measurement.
{"formula": "Y5ScIn6", "space_group": "Immm", "property": "surface energy and work function", "of": {"face": "(0 0 1)", "termination": "Y, with YIn2 at 0.14 Å beneath it as cut"}, "method": {"name": "r²SCAN on a slab", "program": "dft", "known_error": "In our r²SCAN tests, work functions were 0.2 eV too low on average and up to 0.7 (37 faces of 16 crystals), and five elements' mean surface energies within 21% of measurement; compounds' are untested."}, "notes": ["The surface stress is rough: in our test on one face of a metal, it went from 0.8 to 1.9 N/m with the mesh and the thickness.", "The cut breaks 20.5 Y–In (3.25 to 3.28 Å) and 10.3 Y–Y (3.71 Å) bonds per nm², for the two new faces together.", "The slab is bare and stoichiometric. A learned potential (PET-OMat) chose its cut and starting positions, from which r²SCAN relaxed it. A reconstruction may have been missed, and no other thickness was tried."], "values": {"surface_energy_J_per_m2": 0.92, "work_function_eV": 3.57, "tensile_surface_stress_averaged_over_directions_N_per_m": 1.4, "outer_atoms_move_out_from_slab_middle_A": {"Y": 0.05}}, "structure": {"cell": {"a": 5.286, "b": 7.382, "c": 15.844}, "sites": [["Y", "2a", 0, 0, 0], ["Y", "4i", 0, 0, 0.3282], ["Y", "4j", 0.5, 0, 0.1643], ["Sc", "2d", 0.5, 0, 0.5], ["In", "4h", 0, 0.234, 0.5], ["In", "8l", 0, 0.2582, 0.1624]], "relaxed_in": "r²SCAN", "starting_structure": "a calculated one from the Alexandria database", "slab": {"atoms": 24, "thickness_A": 15.8, "surface_cell": {"a": 5.29, "b": 7.38, "gamma": 90.0}}}, "ground_state": {"method": "r²SCAN", "program": "dft", "energy_above_hull_meV_per_atom": 29, "magnetic_order": "none"}, "run_times": {"this_property": ["The learned potential PET-OMat, first guess at the structure, which DFT may not use (12 atoms): 8 s on 4 vCPUs (Intel Xeon).", "The learned potential PET-OMat, screening and relaxations of candidate slabs, 3 runs (at most 112 atoms): from 44 s (1 face) to 4.9 min (15 faces) on 16 vCPUs (AMD EPYC), summing to 6.8 min.", "r²SCAN relaxation in a fixed cell, 4 runs (cell with vacuum): from 18 s (24 atoms, 35 k-points, 5 steps) to 82 s (48 atoms, 16 k-points, 6 steps) on 16 vCPUs, summing to 3.4 min.", "r²SCAN single point, 8 runs: from 26 s (24 atoms, 88 k-points, cell with vacuum) to 2.1 min (24 atoms, 360 k-points) on 16 vCPUs, summing to 10 min.", "Together these used 5.5 vCPU-hours.", "These runs were for 4 cuts of its faces together."]}}